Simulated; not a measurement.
{"formula": "CrMo2S4", "space_group": "C2/c", "property": "relaxed structure and formation energy", "method": {"name": "r²SCAN", "program": "dft", "known_error": "On magnetic metals in our tests, it missed measured formation enthalpies by 0.08 eV per atom and volumes by 2% on average. Its competing phases and elements may have used any of our builds. Put on one zero, their energies agreed within 0.13 meV per atom in nine of ten, but about one magnetic run in fifty ended in another state."}, "notes": ["The hull is built from a list of measured and predicted phases of these elements, in the same method. Most of those were relaxed by a learned potential and then loosely by DFT, which in a few left the potential's cell as it was.", "In our tests the cohesive energies of 22 transition metals missed by 0.4 eV per atom on average, and a compound carries its elements' errors in proportion.", "The states at the Fermi level are averaged over about 0.1 eV.", "A label such as Mo1 counts that element's sites, in the structure's order.", "The formation energy is relative to antiferromagnetic bcc Cr, bcc Mo and orthorhombic S₈.", "Without a U, r²SCAN can turn an insulating sulfide or selenide with moments into a metal, as r²SCAN did GaV₄S₈ in our tests, though most such metals had no gap in HSE06 either.", "r²SCAN can give a metal moments that are too large, or that the real one lacks, and can choose the wrong order."], "structure": {"cell": {"a": 11.926, "b": 6.577, "c": 13.009, "beta": 113.9}, "sites": [["Cr", "8f", 0.2405, 0.1236, 0.2482], ["Mo", "8f", 0.0891, 0.1501, 0.992], ["Mo", "8f", 0.0977, 0.4006, 0.4936], ["S", "8f", 0.0151, 0.1285, 0.1339], ["S", "8f", 0.0356, 0.3803, 0.646], ["S", "8f", 0.2378, 0.1321, 0.8878], ["S", "8f", 0.2491, 0.3793, 0.3951]], "relaxed_in": "r²SCAN", "before_relaxation": {"source": "a calculated one from the Open Quantum Materials Database", "space_group": "C2/c", "cell": {"a": 11.983, "b": 6.578, "c": 12.94, "beta": 114.34}, "sites": [["Cr", "8f", 0.2409, 0.1234, 0.2483], ["Mo", "8f", 0.0896, 0.1488, 0.9922], ["Mo", "8f", 0.0984, 0.3998, 0.4939], ["S", "8f", 0.0164, 0.1287, 0.136], ["S", "8f", 0.0363, 0.3802, 0.6476], ["S", "8f", 0.2364, 0.1324, 0.8872], ["S", "8f", 0.2483, 0.3791, 0.3948]]}}, "values": {"formation_energy_eV_per_atom": -0.883, "energy_above_hull_meV_per_atom": 16, "cohesive_energy_eV_per_atom": 4.68, "band_gap_eV": 0.0, "states_at_fermi_level_per_eV_per_atom": 0.19, "unenhanced_sommerfeld_coefficient_mJ_per_K2_per_mol_of_atoms": 0.44, "density_g_per_cm3": 5.3, "volume_Å3_per_atom": 16.66, "magnetic_order": "ferromagnetic", "kind_of_order_is_decided_in_this_method": true, "net_moment_μB_per_formula_unit": 4.0, "dimensions_of_bonding": 3, "is_polar": false, "nearest_neighbours_Å": {"Mo–S": 2.35, "Cr–S": 2.46}, "neighbours": {"Cr": "6 S at 2.46 to 2.52 Å and 2 Mo at 3.09 and 3.13 Å [CrS₆ octahedron, angles 80 to 98°]", "Mo1 and Mo2": "6 S at 2.35 to 2.64 Å, 3 Mo at 2.74 to 2.97 Å and 1 Cr at 3.09 to 3.13 Å [MoS₆ octahedron, uneven bonds, angles 76 to 110°]", "S1": "3 Mo (1 at 2.35 and 2 at 2.44 Å) and 1 Cr at 2.49 Å", "S2": "3 Mo (2 at 2.36 and 1 at 2.38 Å) and 1 Cr at 2.46 Å", "S3": "3 Mo (1 at 2.47, 1 at 2.48 and 1 at 2.64 Å) and 2 Cr at 2.48 and 2.49 Å", "S4": "2 Cr at 2.50 and 2.52 Å and 3 Mo (1 at 2.58, 1 at 2.60 and 1 at 2.61 Å)"}, "shortest_distances_of_other_pairs_Å": {"Cr–Cr": 3.3}, "lowest_mixture_of_other_formulas": [{"formula": "MoS2", "space_group": "P6_3/mmc", "share_of_atoms": 0.571, "formation_energy_eV_per_atom": -0.977, "structure_is_from": "the Materials Project"}, {"formula": "Cr3S4", "space_group": "C2/m", "share_of_atoms": 0.333, "formation_energy_eV_per_atom": -1.019, "structure_is_from": "the Materials Project"}, {"formula": "Mo", "share_of_atoms": 0.095}], "energy_above_that_mixture_meV_per_atom": 16}, "measured": ["Measured at an unlisted temperature, in space group Cc: a = 11.843 Å, b = 6.496 Å, c = 12.822 Å and β = 113.95° (Vaqueiro et al., Chemistry of Materials 14, 1201, 2002; COD 4002534). The relaxed volume is 3.5% larger. The relaxed crystal is more symmetric than the measured one: its cell's shape differs by strains of up to 0.5%, and its atoms are displaced by up to 0.20 Å.", "Measured on CrMo2S4 (Cc): volume 16.10 Å³/atom (diffraction)."], "notes_on_the_results": {"notes": ["DFT reaches this structure both by itself and after a learned potential has taken the relaxation's first steps. No distortion of lower symmetry was looked for, except any that an order of spins or orbitals brings, so the crystal may be unstable against one.", "Through its 6 S, Cr shares faces with 2 Mo, edges with 2 Cr, and corners with 12 Mo. Through its 6 S, each Mo shares a face with 1 Cr, edges with 6 Mo, and corners with 6 Cr.", "Another structure of this formula, in space group C2/m, lies 8 meV per atom above the crystal.", "The relaxed crystal is itself among the listed phases, one from the Materials Project, and the Materials Project or the COD lists a sample in its space group."]}, "run_times": {"relaxation_and_ground_state": ["The learned potential PET-OMat, first guess at the structure, which DFT may not use (28 atoms): 10 s on 4 vCPUs (AMD EPYC).", "r²SCAN single point, 23 runs (spin-polarised): from 10 s (28 atoms, 24 k-points) to 3.9 min (56 atoms, 120 k-points) on 16 vCPUs (AMD EPYC), summing to 20 min.", "r²SCAN relaxation, 7 runs (spin-polarised): from 25 s (28 atoms, 32 k-points, 5 steps) to 3.7 min (56 atoms, 120 k-points, 5 steps) on 16 vCPUs (AMD EPYC), summing to 12 min.", "r²SCAN single point with band energies, 2 runs (28 atoms, 240 k-points, spin-polarised): 48 s (bands at 16 k-points) and 2.3 min (bands at 161 k-points) on 16 vCPUs (AMD EPYC).", "Together these used 9.6 vCPU-hours."]}}